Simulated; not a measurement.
{"formula": "Gd2Ag2SeS3", "space_group": "Cm", "property": "Mössbauer parameters", "of": {"nucleus": "155Gd"}, "method": {"name": "r²SCAN", "program": "dft", "known_error": "In our tests its isomer shifts missed 17 measured ones by 0.02 mm/s on average, of a range of 0.7."}, "notes": ["The parameters are for atoms at rest. Velocities are for the γ ray of 86.5 keV. The coupling is eQVzz, for the ground level's tabulated quadrupole moment Q of +1270 mb (Stone, IAEA, INDC(NDS)-0833, 2021). A site's number counts its element's sites in the structure's order.", "The isomer shift is against a source in SmPd₃, from the density at the nucleus by a straight line that is fitted to the measured shifts of 17 sites. Thirteen of those sites are in closely related silicides, and none is in an oxide. In our tests on three metals, Vzz was 0.4 to 1.6 times the measured one.", "Spin–orbit coupling is left out, which can move the gradients at and beside Gd. In our tests it moved some heavy elements' by next to nothing, and Bi's in Bi₂Se₃ by over half.", "The gradients are those of the magnetic state, whose order, uneven filling of the orbitals or slight distortion can give a site a gradient or an asymmetry that the structure's symmetry forbids.", "The remaining notes are on the crystal's structure and ground state.", "The gap in r²SCAN is typically 20 to 30% too narrow, by our tests.", "r²SCAN can choose the wrong magnetic order, or give one to a crystal that really has none."], "structure": {"cell": {"a": 9.518, "b": 9.276, "c": 4.189, "beta": 90.95}, "sites": [["Ag", "4b", 0, 0.2504, 0], ["Gd", "2a", 0.2549, 0, 0.2551], ["Gd", "2a", 0.7401, 0, 0.7887], ["Se", "2a", 0.9508, 0, 0.2967], ["S", "2a", 0.5471, 0, 0.2756], ["S", "4b", 0.2483, 0.1999, 0.7597]], "relaxed_in": "r²SCAN", "starting_structure": "a calculated one from the Open Quantum Materials Database"}, "values": {"sites": {"Gd1": {"isomer_shift_mm_per_s": 0.54, "quadrupole_coupling_mm_per_s": -1.64, "Vzz_1e21_V_per_m2": -3.72, "asymmetry": 0.45, "Vzz_axis": "at 43° to its shortest bond (to S)"}, "Gd2": {"isomer_shift_mm_per_s": 0.53, "quadrupole_coupling_mm_per_s": 0.69, "Vzz_1e21_V_per_m2": 1.57, "asymmetry": 0.29, "Vzz_axis": "at 74° to its shortest bond (to S)"}}, "mean_isomer_shift_mm_per_s": 0.53}, "ground_state": {"method": "r²SCAN", "program": "dft", "energy_above_hull_meV_per_atom": 24, "magnetic_order": "antiferromagnetic"}, "notes_on_the_results": {"notes": ["No hyperfine field is given, since in our tests at Eu and Gd its contact part was 3 to 8 times the whole measured field."]}, "run_times": {"this_property": ["r²SCAN single point with electric field gradients (16 atoms, 96 k-points, spin-polarised): 1.8 min on 16 vCPUs (Intel Xeon)."]}}